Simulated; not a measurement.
{"formula": "Sr3In2Cl8", "space_group": "C2/m", "property": "orbital make-up of the electronic states", "method": {"name": "r²SCAN+rVV10, with Löwdin's projections of the states", "program": "our DFT code", "known_error": "In our tests on 61 crystals, our DFT code and VASP agreed within 0.05 eV on a centre and 1 point on a share nine times in ten, but another choice of orbitals often changes a share by 10 to 60% of itself, and typically moves a centre by 0.1 eV, or by 0.3 for an early metal's d and 0.7 for a metal's p."}, "notes": ["Our DFT code projects the states on free atoms' orbitals, made orthogonal by Löwdin's method, and our own script averages over energy, so counts and shares are approximate.", "A shell's centre is the mean energy of the middle 80% of its filled states, over all its element's atoms, and its marks are the means around their 10% and 90% points. Its count includes its share of the bonds, so a formally empty shell has one too.", "Energies are from the valence-band top, and states are counted down to −17 eV. A shell may have gaps between its marks, so its centre is a mean and needn't be a level. Weight in a distant band can pull a mark far out, and the centre too.", "The shares of the highest filled and the lowest empty state are means over any states that are degenerate with them. Those within 0.3 eV can differ, since a flatter band nearby can outweigh that state.", "The rest of the states lies in shells that aren't named, such as most elements' outer s, or in no orbital, as between the atoms. Most metals' empty p shells aren't projected on, so their neighbours' counts and shares take in part of that weight.", "The empty d shell of Sr is projected on for the shares, and not for the counts.", "The d shell of Sr is wide enough to take in part of the neighbours' states, so its weight in the filled states can be too high.", "These states are calculated without spin–orbit coupling, which would split In 5p.", "The remaining notes are on the crystal's structure and ground state.", "The gap of a halide in r²SCAN+rVV10 is typically 25 to 35% too narrow, by our tests."], "values": {"filled_shells": {"In 5s": {"electrons_per_atom": 2.0, "centre_eV": -1.78, "lower_mark_eV": -4.0, "upper_mark_eV": -0.1}, "In 5p": {"electrons_per_atom": 0.7, "centre_eV": null, "lower_mark_eV": null, "upper_mark_eV": -2.2}, "Cl 3p": {"electrons_per_atom": 5.7, "centre_eV": -2.4, "lower_mark_eV": -3.3, "upper_mark_eV": -1.7}}, "shares_within_0.3_eV_of_the_valence_band_top_percent": {"In 5s": 54, "Cl 3p": 41, "Sr 4d": 2, "In 5p": 1, "the rest": 2}, "shares_within_0.3_eV_of_the_conduction_band_bottom_percent": {"In 5p": 73, "Cl 3p": 3, "Sr 4d": 1, "the rest": 22}, "shares_of_the_highest_filled_state_percent": {"In 5s": 53, "Cl 3p": 43, "Sr 4d": 2, "the rest": 2}, "shares_of_the_lowest_empty_state_percent": {"In 5p": 72, "Cl 3p": 2, "Sr 4d": 1, "the rest": 26}}, "structure": {"cell": {"a": 15.115, "b": 8.647, "c": 7.4, "beta": 110.14}, "sites": [["Sr", "2a", 0, 0, 0], ["Sr", "4h", 0, 0.2586, 0.5], ["In", "4i", 0.2791, 0, 0.847], ["Cl", "4i", 0.1042, 0, 0.4109], ["Cl", "4i", 0.3851, 0, 0.5607], ["Cl", "8j", 0.1122, 0.23, 0.901]], "relaxed_in": "r²SCAN+rVV10", "starting_structure": "a calculated one from the Alexandria database"}, "ground_state": {"method": "r²SCAN+rVV10", "program": "our DFT code", "energy_above_hull_meV_per_atom": 112, "magnetic_order": "none"}, "notes_on_the_results": {"notes": ["Part of In 5p lies far down, among the s bands, which pull its lower mark down to −14.6 eV, and can pull its centre too, which comes out at −4.83 eV, so neither is given as a value."]}, "run_times": {"this_property": ["Our DFT code, r²SCAN+rVV10 single point with density of states, 2 runs (13 atoms, 4×4×4 k-mesh, 8×8×8 k-mesh for the density of states): 66 to 71 s each on 16 vCPUs (Intel Xeon).", "Of these, the runs added for the analysis of the shells (methods run: r²SCAN+rVV10) used 19 vCPU-minutes.", "Of these, the runs added for the analysis of the band edges (methods run: r²SCAN+rVV10) used 18 vCPU-minutes.", "A calculation may also rest on runs that weren't added for it."]}}